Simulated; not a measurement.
{"formula": "Nb4RhIr3", "space_group": "Pmmm", "property": "relaxed structure and formation energy", "method": {"name": "r²SCAN", "program": "dft", "known_error": "On alloys and other crystals with few anions or none in our tests, it missed measured formation enthalpies by 0.05 eV per atom and volumes by 1.5% on average. Its competing phases and elements may have used any of our builds. Put on one zero, their energies agreed within 0.13 meV per atom in nine of ten, but about one magnetic run in fifty ended in another state."}, "notes": ["A learned potential took the relaxation's first steps, and DFT finished it. No distortion of lower symmetry was looked for, except any that an order of spins or orbitals brings, so the crystal may be unstable against one.", "The values with spin–orbit coupling rest on a further run, with no atom moved. All the others leave it out.", "The hull is built from a list of measured and predicted phases of these elements, in the same method. Most of those were relaxed by a learned potential and then loosely by DFT, which in a few left the potential's cell as it was.", "In our tests the cohesive energies of 22 transition metals missed by 0.4 eV per atom on average, and a compound carries its elements' errors in proportion.", "The states at the Fermi level are averaged over about 0.1 eV.", "A label such as Nb1 counts that element's sites, in the structure's order.", "The formation energy is relative to bcc Nb, fcc Rh and fcc Ir.", "Our list of phases has no other structure of this formula, so none was compared."], "structure": {"cell": {"a": 3.869, "b": 4.043, "c": 8.074}, "sites": [["Nb", "1a", 0, 0, 0], ["Nb", "1c", 0, 0, 0.5], ["Nb", "2r", 0, 0.5, 0.251], ["Rh", "1f", 0.5, 0.5, 0], ["Ir", "1h", 0.5, 0.5, 0.5], ["Ir", "2s", 0.5, 0, 0.2487]], "relaxed_in": "r²SCAN", "before_relaxation": {"source": "a calculated one from the Alexandria database", "space_group": "Pmmm", "cell": {"a": 3.901, "b": 4.071, "c": 8.133}, "sites": [["Nb", "1a", 0, 0, 0], ["Nb", "1c", 0, 0, 0.5], ["Nb", "2r", 0, 0.5, 0.2515], ["Rh", "1f", 0.5, 0.5, 0], ["Ir", "1h", 0.5, 0.5, 0.5], ["Ir", "2s", 0.5, 0, 0.249]]}}, "values": {"formation_energy_eV_per_atom": -0.556, "energy_above_hull_meV_per_atom": 16, "cohesive_energy_eV_per_atom": 7.12, "band_gap_eV": 0.0, "states_at_fermi_level_per_eV_per_atom": 0.75, "unenhanced_sommerfeld_coefficient_mJ_per_K2_per_mol_of_atoms": 1.78, "density_g_per_cm3": 13.82, "volume_Å3_per_atom": 15.79, "magnetic_order": "none", "formation_energy_with_spin_orbit_eV_per_atom": -0.555, "band_gap_with_spin_orbit_eV": 0.0, "states_at_fermi_level_with_spin_orbit_per_eV_per_atom": 0.76, "dimensions_of_bonding": 3, "is_polar": false, "nearest_neighbours_Å": {"Nb–Ir": 2.79, "Nb–Rh": 2.8}, "neighbours": {"Nb1": "4 Ir at 2.79 Å, 4 Rh at 2.80 Å and 4 Nb at 2.86 Å [cuboctahedron]", "Nb2": "8 Ir at 2.80 Å and 4 Nb at 2.85 Å [cuboctahedron]", "Nb3": "6 Ir (2 at 2.79 and 4 at 2.80 Å), 2 Rh at 2.80 Å and 4 Nb (2 at 2.85 and 2 at 2.86 Å) [cuboctahedron]", "Rh": "8 Nb at 2.80 Å and 4 Ir at 2.85 Å [cuboctahedron]", "Ir1": "8 Nb (4 at 2.79 and 4 at 2.80 Å) and 4 Ir at 2.86 Å [cuboctahedron]", "Ir2": "8 Nb (2 at 2.79 and 6 at 2.80 Å), 2 Rh at 2.85 Å and 2 Ir at 2.86 Å [cuboctahedron]"}, "shortest_distances_of_other_pairs_Å": {"Rh–Rh": 3.87}, "lowest_mixture_of_other_formulas": [{"formula": "NbIr", "space_group": "Cmcm", "share_of_atoms": 0.667, "formation_energy_eV_per_atom": -0.59}, {"formula": "Nb3Ir", "space_group": "Pm-3n", "share_of_atoms": 0.167, "formation_energy_eV_per_atom": -0.487, "structure_is_from": "the Materials Project"}, {"formula": "NbRh3", "space_group": "P6_3/mmc", "share_of_atoms": 0.167, "formation_energy_eV_per_atom": -0.582, "structure_is_from": "the Materials Project"}], "energy_above_that_mixture_meV_per_atom": 16}, "notes_on_the_results": {"notes": ["No lower state came from starting with parallel or opposed spins. The first, coarse run had moments, which died in the relaxation."]}, "run_times": {"relaxation_and_ground_state": ["The learned potential PET-MAD, first guess at the structure, which DFT may not use (8 atoms): 13 s on 4 vCPUs (AMD EPYC).", "r²SCAN single point, 11 runs (8 atoms): from 9 s (252 k-points, light settings) to 21 s (252 k-points, spin-polarised, light settings) on 4 vCPUs (AMD EPYC), summing to 2.7 min.", "r²SCAN single point, 2 runs (16 atoms, 144 k-points, spin-polarised, light settings): 10 to 12 s each on 16 vCPUs (AMD EPYC).", "r²SCAN relaxation, 3 runs (8 atoms): from 12 s (700 k-points, 4 steps) to 14 s (294 k-points, spin-polarised, 6 steps) on 16 vCPUs (AMD EPYC), summing to 39 s.", "r²SCAN single point with band energies (8 atoms, 360 k-points, bands at 296 k-points): 10 s on 16 vCPUs (AMD EPYC).", "r²SCAN single point with density of states (8 atoms, 144 k-points, 1,152-point k-mesh for the density of states): 21 s on 4 vCPUs (AMD EPYC).", "r²SCAN+SOC single point with density of states (8 atoms, 144 k-points, 1,152-point k-mesh for the density of states): 23 s on 16 vCPUs (AMD EPYC).", "Together these used 38 vCPU-minutes."]}}